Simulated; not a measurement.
{"title": "Selective deposition: a molecule's loss from a full layer of BuSH [butanethiol] on W(110), with half a layer of O in threefold hollows (2×1), by heat", "notation": "A star marks what is bound to the surface. Where an atom or a bond is called the face's, it may be the layer's.", "scope": "Only a few sorts of loss were searched, and “the by-product” is whatever leaves the layer. The molecule's going back as it came isn't among them. What a scission leaves on the metal wasn't followed further. No other isomer of what leaves was searched.", "series": [{"series": "Selective deposition: a molecule's loss from a layer of BuSH [butanethiol] on each surface, by heat", "what_changes": "the surface"}, {"series": "Selective deposition: a molecule's loss from a layer of each inhibitor on W(110), with half a layer of O in threefold hollows (2×1), by heat", "what_changes": "the inhibitor"}], "method": {"slab": "The slab was cut from the bulk crystal, with 4 atomic layers. The lowest 2 are held at the bulk's places. Its pattern was then repeated in a wider cell. It carries a layer of C₄H₉S from BuSH, held by S–W bonds (BuSH → C₄H₉S* + ½ H₂), with 9 in the cell, or 5.3 per nm². Learned potentials proposed that packing, and it's full by our own criterion. For each sort of loss up to three molecules were tried, from the half that the potential finds better held (or the nearest pairs, for a disulfide), and the easiest is given. A weaker one may go sooner, and the last ones later. For this record DFT relaxed all but the 48 held atoms of the slab's 234 (W₉₆C₃₆H₈₁S₉O₁₂), in a periodic cell of 13.78 by 12.94 Å at 108° (1.70 nm²) that is 30 Å high.", "dft": "Plane-wave PAW DFT, with a cutoff of 540 eV (around which the plane waves fade out), a 2×2 mesh of k-points shifted from Γ by 0.5 and 0.5 of a step, Gaussian smearing of 0.2 eV and a dipole correction. Each gas is one molecule in a box, at the same cutoff. Structures were converged on r²SCAN+rVV10's own forces, to 0.03 eV/Å unless a doubt says otherwise, by our optimiser, in which a learned potential only chooses the next point. Each energy is then a single point with a search for lower electronic states, magnetic ones included. The values in optB88-vdW, rev-vdW-DF2 and RPBE are such single points on r²SCAN+rVV10's structures, and not those methods' own minima or saddles. RPBE has no dispersion term, so can put a state that dispersion binds, as it does a large adsorbed molecule, far too high.", "search_for_reactions": "The sorts of reaction were chosen by rule, from the molecule's groups and the face's sites. Each was searched with the potential PET-MAD (PET-MAD-S 1.6, learned from r²SCAN without spin), with D3(BJ) added, from many conformers at a few sites of each kind, by climbing from half-made bonds and by driving them. DFT followed the likeliest paths of the likeliest sorts, going by their tops and by how firmly their products are held. A product is its own path's, and a lower one may lie at another site. A saddle has a negative curvature in DFT, and was followed down on both sides. No barrier was searched for between the layer and a path's own start. A lower path, or another reaction altogether, may exist.", "warnings": "The optimiser's points go through the program's interface for dynamics, which can warn of a trajectory's energy whenever the search jumps to an unrelated structure. A real change of electronic state at a given structure shows against its single point, and is then listed as a doubt.", "states": "All of these are r²SCAN+rVV10's, unless a key names another method. An atom's number is its place in the cell, and a bonded neighbour is any atom within about 1.3 times the sum of the covalent radii, which at a saddle can be a mere contact. Energies count from the surface before the step, with any arriving gas far away. An imaginary wavenumber is from DFT's curvature along a direction that the optimiser's model gave, so its size is a lower limit. Atoms' moments are Hirshfeld's. Where a molecule has no bound empty level, its LUMO is a state of its box. The dipole is the whole cell's, and is positive where its positive end is on top. Positions are those of the molecule and the atoms that hold it, with the vacuum along +z."}, "known_errors": ["This method's transition states missed our check against measurements: r²SCAN+rVV10 put 18 of 19, mostly of small molecules on silicon and metals, lower against the gas than experiments do, and was off by 0.38 eV on average (76% of their mean size, or 3.7 decades in a rate at 250 °C), and rev-vdW-DF2 by 0.30 eV (59%). A second check judged r²SCAN+rVV10's mean errors by pass marks that we fixed beforehand. Its measurements are mostly of small molecules, and its desorptions mostly of weakly bound ones, near 200 K. The 55 free-energy barriers to desorption from metals were 22% off, mostly too high, which passes, but is no better than guessing one value for all (rev-vdW-DF2 was 30% off, mostly too low, and misses). Without Au and Ag r²SCAN+rVV10's error is 32%, which would miss. The 31 on bare oxides and graphite were 18% off, which passes (rev-vdW-DF2 was 29% off, and misses). The 20 prefactors of desorption were 1.5 decades off, mostly too high, which only just passes, but is no better than guessing one value for all. The 16 free-energy barriers to a first reaction on metals were 26% off, mostly too low, which misses (rev-vdW-DF2 was 26% off, mostly too low, and misses). The 14 free-energy barriers to a layer's decomposition on metals were 51% off, mostly too high, which misses, and is no better than guessing one value for all (rev-vdW-DF2 was 50% off, and misses). The worst was four times too high, in a perfect layer that left its fragments no free site, and 3 more layers gave no value. The 10 chances that a precursor reacts at a collision were 4.2 decades off, too high in 8, which misses, and is no better than guessing one value for all (rev-vdW-DF2 was 4.0 decades off, too high in 8, and misses). About half of those references are our estimates from the dose that saturates a face, whereas the calculation is for its best site. The 12 chances that H₂ or CH₄ reacts at a collision with a metal were 1.6 decades off, too high in 12, which passes (rev-vdW-DF2 was 1.0 decades off, too high in 10, and passes). The 43 full layers' densities were 27% off, which misses. On metals the outcome was right for 42 of 43 molecules that react on heating, and 18 of 27 that leave whole, which misses. Another 5 of its slowest cases hadn't ended. No rate was checked for a precursor of Mo, Ru or Hf, on a native oxide, or for any precursor on a layer.", "Outside the rates, energies are electronic ones, extrapolated to no smearing, with no zero-point, thermal or entropy terms and no spin–orbit coupling. They hold for this slab and coverage, and the slab's size wasn't varied for this case.", "The layer is one small, perfect patch, and its neighbours' rearranging adds noise to every energy. A molecule beside a gap, a step or an earlier loss may go much sooner. One that has made further bonds to the face or to its neighbours, which this layer leaves out, may go much later.", "These are calculated steps on ideal slabs, and no forecast of whether or where a film grows, even where the methods agree. A rule that we built on such steps called 22 of 50 published cases of selective deposition rightly (44%), where always saying “no selectivity” gets 25."], "doubts": ["Some of these results are doubtful; see the notes after them."], "reactions": [{"sort": "loss of an alkene", "equation": "C₄H₉S* → C₄H₈ + S* + H*", "reacting_bonds": {"where_the_path's_search_began": "with a hydrogen going to an O atom bonded to three W, for the second molecule that was tried", "bonds_to_form": ["H175–O104"], "bonds_to_break": ["S169–C168", "C167–H175"]}, "outcome": "One saddle was found on the path.", "doubts": ["Some of these results are doubtful; see the notes after them."], "values": [{"quantity": "energy of the highest saddle, from the surface before it", "eV": {"r²SCAN+rVV10": 1.83, "optB88-vdW": 1.78, "rev-vdW-DF2": 1.74, "RPBE": 2.04}, "agreement": "The slab's 3 methods with dispersion agree on the sign, and span 0.09 eV, or 5% of r²SCAN+rVV10's value. RPBE, without dispersion, has the same sign as r²SCAN+rVV10."}, {"quantity": "reaction energy with all the products on the surface, from the surface before it"}, {"quantity": "reaction energy with the by-product in the gas, from the surface before it"}, {"quantity": "desorption energy of the by-product, which includes the surface's relaxation afterwards, with no barrier searched for", "eV": {"r²SCAN+rVV10": 0.58, "optB88-vdW": 0.72, "rev-vdW-DF2": 0.52, "RPBE": -0.63}, "agreement": "The slab's 3 methods with dispersion agree on the sign, and span 0.20 eV, or 34% of r²SCAN+rVV10's value. RPBE, without dispersion, has the opposite sign to r²SCAN+rVV10."}], "states": [{"state": "the path's start", "is": "a minimum", "energy_eV": 0.84, "lengths_Å": {"H175–O104": 2.07, "S169–C168": 1.87, "C167–H175": 1.09}, "other_bonds_since_the_reactants": "W73–S169 formed"}, {"state": "the saddle", "is": "a saddle", "energy_eV": 1.83, "lengths_Å": {"H175–O104": 1.33, "S169–C168": 2.58, "C167–H175": 1.29}, "angles_deg": {"C167–H175–O104": 178}, "imaginary_wavenumber_per_cm": 1274, "bonded_neighbours_Å": {"O104": "W92 2.03, W94 2.12, W80 2.14", "C167": "H176 1.10, H175 1.29, C168 1.39, C166 1.51", "C168": "H178 1.08, H177 1.08, C167 1.39", "S169": "W77 2.34, W94 2.44, W73 2.52", "H175": "C167 1.29"}, "bader_charges_e": {"O104": -1.15, "C167": -0.12, "C168": -0.04, "S169": -0.77, "H175": 0.39}, "work_function_eV": 3.22, "dipole_e_Å": 1.76, "other_bonds_since_the_reactants": "W73–S169 formed"}, {"state": "the path's end", "is": "a minimum", "energy_eV": 0.73, "lengths_Å": {"H175–O104": 0.97, "S169–C168": 3.48, "C167–H175": 2.8}, "bonded_neighbours_Å": {"O104": "H175 0.97, W92 2.06, W94 2.19, W80 2.20", "C167": "H176 1.09, C168 1.33, C166 1.49", "C168": "H178 1.09, H177 1.09, C167 1.33", "S169": "W77 2.33, W94 2.43, W73 2.54", "H175": "O104 0.97"}, "bader_charges_e": {"O104": -1.25, "C167": -0.05, "C168": -0.09, "S169": -0.81, "H175": 0.62}, "work_function_eV": 3.22, "dipole_e_Å": 1.76, "other_bonds_since_the_reactants": "W73–S169 formed"}, {"state": "the surface after the step", "is": "a minimum", "lengths_Å": {"H175–O104": 0.97}, "bonded_neighbours_Å": {"O104": "H175 0.97, W92 2.07, W94 2.18, W80 2.20", "S169": "W77 2.34, W94 2.43, W73 2.56", "H175": "O104 0.97"}, "bader_charges_e": {"O104": -1.24, "S169": -0.81, "H175": 0.62}, "work_function_eV": 3.32, "dipole_e_Å": 1.66, "other_bonds_since_the_reactants": "W73–S169 formed"}, {"state": "the leaving gas", "is": "a molecule of C₄H₈", "bonded_neighbours_Å": {"C167": "H176 1.09, C168 1.33, C166 1.50", "C168": "H178 1.08, H177 1.08, C167 1.33"}, "bader_charges_e": {"C167": -0.03, "C168": -0.05}, "homo_lumo_gap_eV": {"r²SCAN+rVV10": 6.05}}], "positions_Å": {"the saddle": "W73 -0.49 8.19 12.81; W77 1.44 6.14 12.62; W80 -1.91 2.09 12.74; W92 0.74 3.04 12.63; W94 -1.07 5.13 12.70; O104 -0.75 3.43 13.94; C165 0.20 3.25 18.67; C166 0.35 3.33 17.15; C167 -0.86 3.95 16.50; C168 -1.01 5.34 16.58; S169 0.04 6.38 14.48; H170 0.04 4.24 19.10; H171 -0.67 2.63 18.94; H172 1.08 2.81 19.15; H173 0.54 2.35 16.73; H174 1.22 3.95 16.88; H175 -0.79 3.71 15.24; H176 -1.80 3.38 16.59; H177 -0.25 5.95 17.04; H178 -1.94 5.83 16.32", "the surface after the step": "W73 -0.48 8.19 12.81; W77 1.43 6.15 12.65; W80 -1.93 2.06 12.73; W92 0.74 3.03 12.63; W94 -1.06 5.15 12.71; O104 -0.75 3.42 14.00; S169 0.03 6.35 14.52; H175 -0.70 3.43 14.97"}, "notes_on_the_results": {"doubts": ["The path's start lies 0.84 eV above the surface before the step. No path up to it was converged, so a higher saddle may lie there."]}}, {"sort": "S–C scission", "reacting_bonds": {"where_the_path's_search_began": "with the C brought to a W atom bonded to two O and ten W, for the second molecule that was tried", "bonds_to_break": ["S169–C168"], "pairs_that_the_search_drew_together": ["C168–W92"]}, "outcome": "One saddle was found on the path.", "doubts": ["Some of these results are doubtful; see the notes after them."], "values": [{"quantity": "energy of the highest saddle, from the surface before it", "eV": {"r²SCAN+rVV10": 0.9, "optB88-vdW": 0.92, "rev-vdW-DF2": 0.95, "RPBE": 0.82}, "agreement": "The slab's 3 methods with dispersion agree on the sign, and span 0.05 eV, or 6% of r²SCAN+rVV10's value. RPBE, without dispersion, has the same sign as r²SCAN+rVV10."}, {"quantity": "reaction energy with all the products on the surface, from the surface before it"}], "states": [{"state": "the saddle", "is": "a saddle", "energy_eV": 0.9, "lengths_Å": {"S169–C168": 2.65, "C168–W92": 4.15}, "imaginary_wavenumber_per_cm": 115, "bonded_neighbours_Å": {"W92": "O104 1.99, O102 2.02, 10 W at 2.62 to 3.18", "C168": "H178 1.08, H177 1.08, C167 1.48", "S169": "W77 2.34, W94 2.42, W73 2.60"}, "bader_charges_e": {"W92": 0.71, "C168": -0.07, "S169": -0.72}, "moments_muB": {"cell": 0.68, "W92": 0.0, "C168": 0.53, "S169": 0.01}, "work_function_eV": 3.38, "dipole_e_Å": 1.61, "other_bonds_since_the_reactants": "W73–S169 formed"}, {"state": "the path's end", "is": "a minimum", "lengths_Å": {"S169–C168": 3.15, "C168–W92": 4.19}, "bonded_neighbours_Å": {"W92": "O104 1.99, O102 2.02, 10 W at 2.62 to 3.18", "C168": "H178 1.08, H177 1.08, C167 1.48", "S169": "W77 2.33, W94 2.43, W73 2.55"}, "bader_charges_e": {"W92": 0.72, "C168": -0.08, "S169": -0.76}, "moments_muB": {"cell": 0.91, "W92": 0.0, "C168": 0.66, "S169": 0.01}, "work_function_eV": 3.43, "dipole_e_Å": 1.56, "other_bonds_since_the_reactants": "W73–S169 formed"}], "notes_on_the_results": {"doubts": ["Its product is only a shoulder just past the saddle, and no settled form of it was found."]}}], "rates": {"about": "Rates are by transition-state theory, from each named method's energies on r²SCAN+rVV10's structures, with a value for each temperature. The spread is the range of the methods' logarithms. rev-vdW-DF2 and optB88-vdW are close kin, so their agreement shows little. Gases are ideal, with their translation, rigid rotation, symmetry number and spin. Calculated vibrations are r²SCAN+rVV10's harmonic ones, of the whole molecule and of the surface's light atoms that it engages. A small imaginary one counts as real, and any under 50 cm⁻¹ is raised to that. Estimated vibrations come from a rule of ours, which turns a gas's rigid motions into soft vibrations and is fitted to calculated ones, so their prefactors are only typical ones. On 919 calculated states, most of them outside that fit, it misses the free energy's thermal part by 12% on average (about 13-fold in a rate at 280 °C), and by far more with bulky ligands, so it's shifted to match a like calculated state where there is one. Every site is taken to cover 0.2 nm², to match the calculated one, to ignore its neighbours and to trap each molecule that strikes it while it's empty. Desorption follows from that by detailed balance. “At once” marks a constant over kT/h, about 10¹³ s⁻¹, where this theory fails and no spread is given. A reaction's rate is how fast an unreacted site is converted for good, if that were its only reaction. A product can fall back until its by-product leaves, or until a further step uses it up, which is assumed to take a second. Only the time that a site spends unreacted is counted, so a rate can exceed that step's. A layer's group that leaves as a molecule counts as lost only once it's in the gas. Tunnelling, other conformers and a weakly bound molecule's free gliding are left out, so the spread isn't the whole error. These are single steps on an ideal face, and not rates of growth.", "celsius": [150, 250, 350, 450], "reactions": [{"equation": "C₄H₉S* → C₄H₈ + S* + H*", "vibrations": "estimated", "over_its_transition_state": {"log10_prefactor_per_second_at_250_C": 13.7, "arrhenius_activation_energy_eV_at_250_C": {"r²SCAN+rVV10": 1.73, "rev-vdW-DF2": 1.64, "optB88-vdW": 1.68}, "log10_rate_constant_per_second": {"r²SCAN+rVV10": [-7.0, -3.0, -0.3, 1.6], "rev-vdW-DF2": [-5.9, -2.1, 0.4, 2.2], "optB88-vdW": [-6.3, -2.5, 0.1, 2.0], "spread": [1.1, 0.9, 0.7, 0.6]}}, "desorption_of_its_by_product": {"log10_prefactor_per_second_at_250_C": 17.0, "arrhenius_activation_energy_eV_at_250_C": {"r²SCAN+rVV10": 0.56, "rev-vdW-DF2": 0.49, "optB88-vdW": 0.7}, "log10_rate_constant_per_second": {"r²SCAN+rVV10": [10.4, 11.6, 12.5, 13.1], "rev-vdW-DF2": [11.1, 12.3, 13.0, "at once"], "optB88-vdW": [8.7, 10.3, 11.3, 12.1], "spread": [2.4, 2.0, 1.7, null]}}}, {"note": "By r²SCAN+rVV10 at 150 °C its product mostly falls back, so its rate rests on the assumed further step, and would be higher if that is quicker, as when its parts move apart on the metal or one of them desorbs.", "vibrations": "calculated and estimated", "over_its_transition_state": {"log10_prefactor_per_second_at_250_C": 13.7, "log10_rate_constant_per_second": {"r²SCAN+rVV10": [3.5, 5.4, 6.8, 7.7], "rev-vdW-DF2": [2.9, 5.0, 6.4], "optB88-vdW": [3.2, 5.2, 6.6, 7.6]}}}]}, "notes_on_the_results": {"doubts": ["The layer is crowded, in that its weakest molecule gains 1.0 eV less than a lone one in r²SCAN+rVV10. Any one molecule's loss can relieve that, so a fast loss may only thin the layer.", "In C₄H₉S* → C₄H₉* + S* nothing was followed to the gas. Its products lie where the path ended, which may be far above their lowest places. So the molecule may decompose nearly as fast as it crosses that top."]}, "run_times": ["r²SCAN+rVV10 relaxation, with the learned potential PET-MAD choosing the steps, 2 runs (222 to 234 atoms): 439 to 702 s each on 16 vCPUs (Intel Xeon).", "r²SCAN+rVV10 single point, with a search for lower electronic states, 7 runs (222 to 234 atoms): 1,794 to 4,559 s each on 16 vCPUs (Intel Xeon).", "search for the step's paths with the learned potential PET-MAD and D3(BJ), 2 runs (234 atoms): 2,589 to 4,926 s each on 32 vCPUs (AMD EPYC, Intel Xeon).", "r²SCAN+rVV10 search for saddles and their ends in the DFT code, with the learned potential PET-MAD choosing the steps, 2 runs (234 atoms): 12,070 to 41,138 s each on 16 vCPUs (Intel Xeon).", "r²SCAN+rVV10 search for saddles and their ends in the DFT code, with the learned potential PET-MAD choosing the steps (234 atoms): 4,356 s on 32 vCPUs (AMD EPYC).", "r²SCAN+rVV10 single point, with a search for lower electronic states, 4 runs (234 atoms): 482 to 2,010 s each on 32 vCPUs (AMD EPYC).", "rev-vdW-DF2 single point, with a search for lower electronic states (234 atoms): 3,185 s on 16 vCPUs (Intel Xeon).", "optB88-vdW single point, with a search for lower electronic states (234 atoms): 2,345 s on 16 vCPUs (Intel Xeon).", "RPBE single point, with a search for lower electronic states (234 atoms): 1,829 s on 16 vCPUs (Intel Xeon).", "rev-vdW-DF2 single points on 2 structures in the DFT code, with a search for lower electronic states (234 atoms): 613 s on 32 vCPUs (AMD EPYC).", "optB88-vdW single points on 2 structures in the DFT code, with a search for lower electronic states (234 atoms): 873 s on 32 vCPUs (AMD EPYC).", "RPBE single points on 2 structures in the DFT code, with a search for lower electronic states (234 atoms): 580 s on 32 vCPUs (AMD EPYC).", "a run of the DFT code that needed more memory (234 atoms): 1,260 s on 16 vCPUs (AMD EPYC).", "r²SCAN+rVV10 relaxation of a molecule in the DFT code, with the learned potential PET-MAD choosing the steps (12 atoms): 58 s on 8 vCPUs (Intel Xeon).", "r²SCAN+rVV10 single point of a molecule in the DFT code, with a search for lower electronic states (12 atoms): 115 s on 8 vCPUs (Intel Xeon).", "rev-vdW-DF2 single point of a molecule in the DFT code, with a search for lower electronic states (12 atoms): 20 s on 8 vCPUs (AMD EPYC).", "optB88-vdW single point of a molecule in the DFT code, with a search for lower electronic states (12 atoms): 21 s on 8 vCPUs (AMD EPYC).", "RPBE single point of a molecule in the DFT code, with a search for lower electronic states (12 atoms): 11 s on 8 vCPUs (AMD EPYC).", "rev-vdW-DF2 single points on 3 structures in the DFT code, with a search for lower electronic states (234 atoms): 2,704 s on 16 vCPUs (AMD EPYC).", "optB88-vdW single points on 3 structures in the DFT code, with a search for lower electronic states (234 atoms): 1,986 s on 16 vCPUs (AMD EPYC).", "RPBE single points on 3 structures in the DFT code, with a search for lower electronic states (234 atoms): 1,645 s on 16 vCPUs (AMD EPYC).", "r²SCAN+rVV10 force constants by finite differences in the DFT code (234 atoms): 4,542 s on 32 vCPUs (AMD EPYC).", "r²SCAN+rVV10 force constants by finite differences in the DFT code (234 atoms): 6,278 s on 16 vCPUs (Intel Xeon)."]}